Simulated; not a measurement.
{"formula": "Ba5SrO6", "space_group": "C2/m", "property": "doping limits", "method": {"name": "r²SCAN supercells of the charged native defects, at one k-point, corrected for their size, and set against HSE06's band edges", "program": "VASP 6.6.1, with our DFT code for the band edges and the permittivity, and pydefect 0.10.1 for the correction", "known_error": "Where two crystals' limits differed by 0.75 eV or more, the one with the lower value had reached the higher measured carrier density in 26 of 26 p-type pairs, mostly against three oxides, and 36 of 47 n-type ones, and in wide gaps the limits can be too hopeful by 0.7 eV or more."}, "notes": ["The limits are from vacancies of Ba, Sr and O; interstitial Ba, Sr and O; the antisites O on Ba, O on Sr, Ba on O and Sr on O. Net charges are in brackets, with any spin. With its electrons paired, each is taken at its usual charges, or, if it has none, at growing charges of both signs, up to one that is too great for it, and beyond 4 only as far as its ions' full charges lead. Unpaired electrons are tried where one of those states has a level for them. A listed state needn't be the defect's stable one anywhere in the gap, and at a high charge may include carriers that the host traps beside it. The supercell has 48 atoms, and its images lie 10.3 Å apart. There, at one mean-value k-point, away from Γ, VASP relaxed 84 defect structures with PBEsol, and then, with r²SCAN, each defect's best at each charge that it held. A relaxation stops, often at its first step in the second functional, once it is predicted to gain under 4 meV more in the first or 8 meV in the second, and that gain is counted. One that runs out of steps may have up to 50 meV left. The size correction (after Kumagai and Oba) uses a static permittivity of 47 to 50 by axis.", "A limit is the Fermi level at which the first of these native defects costs nothing, and says nothing of whether a dopant dissolves or is shallow.", "The remaining notes are on the crystal's structure and ground state.", "The gap in r²SCAN is typically 20 to 30% too narrow, by our tests."], "caution": "Some of these results are doubtful; see the notes after them.", "values": {"host_band_gap_eV": 3.48, "p_type_limit_above_valence_band_eV": 0.38, "n_type_limit_below_conduction_band_eV": -0.53, "growth_for_these_limits": "the best for each doping"}, "structure": {"cell": {"a": 6.717, "b": 11.636, "c": 6.706, "beta": 109.49}, "sites": [["Ba", "2a", 0, 0, 0], ["Ba", "4g", 0, 0.3355, 0], ["Ba", "4h", 0, 0.1672, 0.5], ["Sr", "2d", 0, 0.5, 0.5], ["O", "4i", 0.2611, 0, 0.7452], ["O", "8j", 0.2415, 0.3398, 0.7439]], "relaxed_in": "r²SCAN", "starting_structure": "a calculated one from the Alexandria database"}, "ground_state": {"method": "r²SCAN", "program": "our DFT code", "energy_above_hull_meV_per_atom": 13, "magnetic_order": "none"}, "notes_on_the_results": {"notes": ["Aligned by the mean electrostatic potential, HSE06's valence-band top lies 0.73 eV below r²SCAN's, and its conduction-band bottom 0.30 eV above r²SCAN's, whose gap is 2.45 eV with the supercell's settings. The chemical potentials are bounded by the crystal's competing phases, calculated in our DFT code with r²SCAN at 0 K, and by O₂ at 1000 K and 1 bar, with free energies from CODATA and the NIST-JANAF tables. Any lower form of its own formula is ignored. These energies put the crystal 13 meV per atom above its competing phases of other formulas, which is within the functional's error, so it is taken as level with them, which narrows the chemical potentials' range or fixes them.", "p-type limit: 0.38 eV, counted from the valence-band top into the gap. With the Fermi level there, the O vacancy (2+) costs nothing. This is with chemical potentials, counted from the elements at 0 K, of −4.42 eV for Ba, −4.85 eV for Sr and −1.10 eV for O, in equilibrium with O₂ gas at 1000 K and 1 bar, solid BaO from the Materials Project and solid SrO from the Materials Project.", "In that growth, with the Fermi level at the valence-band top, the formation energies, in the order in which the donors would pin it, are −0.75 eV for the O vacancy (2+), 1.73 eV for Sr on O (4+), 1.75 eV for Ba on O (4+), 2.29 eV for interstitial Sr (2+), 4.14 eV for Sr on O (3+, spin 1/2), 4.61 eV for Ba on O (3+, spin 1/2), 3.35 eV for interstitial Ba (2+), 1.74 eV for the O vacancy (+, spin 1/2), 7.26 eV for Sr on O (2+), 8.58 eV for Ba on O (2+) and 11.68 eV for Ba on O (+, spin 1/2). Around the O vacancy (2+), its nearest Sr (at first 2.65 Å away) moves about 0.25 Å outwards, and its 5 nearest Ba (at first 2.73 to 2.85 Å away) move about 0.15 Å outwards.", "n-type limit: −0.53 eV, counted from the conduction-band bottom into the gap, and so inside the band. Only with the Fermi level there would the Ba vacancy (2−) cost nothing. In a gap this wide, the error in that edge leaves it open whether n-type doping is hindered. This is with chemical potentials, counted from the elements at 0 K, of −0.06 eV for Ba, −0.49 eV for Sr and −5.46 eV for O, in equilibrium with solid BaO from the Materials Project, solid SrO from the Materials Project and solid Ba₂O from our own calculations. The limit depends on how stable solid Ba₂O really is, for which only a predicted structure was used.", "In that growth, with the Fermi level at the conduction-band bottom, the formation energies, in the order in which the acceptors would pin it, are 1.07 eV for the Ba vacancy (2−), 1.14 eV for the Sr vacancy (2−), 4.06 eV for O on Ba (4−), 4.31 eV for O on Sr (4−), 2.56 eV for interstitial O (2−), 5.37 eV for O on Ba (3−, spin 1/2), 5.53 eV for O on Sr (3−, spin 1/2), 5.53 eV for Ba on O (2−), 6.03 eV for O on Ba (2−), 6.11 eV for O on Sr (2−), 6.87 eV for Sr on O (2−), 4.40 eV for interstitial O (−, spin 1/2), 5.71 eV for Ba on O (−, spin 1/2) and 6.94 eV for Sr on O (−, spin 1/2). Around the Ba vacancy (2−), its 6 nearest O (at first 2.71 to 2.85 Å away) move about 0.25 Å outwards.", "HSE06 often falls short in a gap this wide. DD-RSH-CAM, a hybrid whose exact exchange follows the crystal's screening in r²SCAN, puts the band edges 4.8 eV apart, by our DFT code and without spin–orbit coupling. In oxides that is often 0.5 eV or more too wide. With its edges in place of HSE06's, the same defects would give a p-type limit of 1.25 eV and an n-type limit of −0.11 eV. In our tests on four oxides and nitrides, published n-type limits lay within about 0.2 eV of DD-RSH-CAM's, and three p-type ones between the two hybrids'.", "O on Ba (2+), O on Ba (+), O on Sr (2+) and O on Sr (+) are left out, since each doesn't hold that charge here, and takes electrons from the valence band or from distant atoms. Ba on O (4−), Ba on O (3−), Sr on O (4−) and Sr on O (3−) are left out, since each doesn't hold that charge here, and gives electrons to the conduction band or to distant atoms. Whether a defect holds a charge was tested only in PBEsol or r²SCAN, so a state that is left out might be held with the Fermi level between r²SCAN's band edge and HSE06's. Both limits lie beyond r²SCAN's own band edges, so such a state could pin the Fermi level sooner."]}, "run_times": {"this_property": ["Our DFT code, r²SCAN single point (12 atoms, 36 k-points): 8 s on 4 vCPUs (Intel Xeon 6975P-C).", "Our DFT code, HSE06 single point with band energies (12 atoms, 36 k-points, bands at 1 k-point): 40 s on 16 vCPUs (AMD EPYC).", "Our DFT code, r²SCAN single point with band energies (12 atoms, 100 k-points, bands at 4 k-points): 15 s on 4 vCPUs (Intel Xeon Platinum 8124M).", "Our DFT code, r²SCAN DFPT Γ-point phonons, permittivity and Born charges with their ground state (12 atoms, 4×4×4 k-mesh, further k-points of its own for the field's response): 95 s on 4 vCPUs (Intel Xeon 6975P-C).", "pydefect, finite-size charge corrections, 109 runs: 2 to 4 s each on 4 vCPUs, summing to 3.8 min.", "Our DFT code, r²SCAN DFPT permittivity and Born charges with their ground state (12 atoms, 4×4×4 k-mesh, further k-points of its own for the field's response): 17 s on 16 vCPUs (AMD EPYC).", "Our DFT code, RPA@r²SCAN dielectric matrix at one q-point with its ground state (12 atoms, 3 k-points, 1,031 empty bands, 150 eV screening cutoff): 17 s on 16 vCPUs (AMD EPYC).", "Our DFT code, DD-RSH-CAM single point (12 atoms, 36 k-points): 59 s on 16 vCPUs (AMD EPYC).", "Our DFT code, DD-RSH-CAM's screened stand-in single point with band energies (12 atoms, 36 k-points, bands at 1 k-point): 68 s on 16 vCPUs (AMD EPYC).", "Its runs, timed or not, include those on the perfect crystal, and any on an element, but not those behind its hull of competing phases."]}}